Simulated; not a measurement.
{"formula": "Sc3Pd4Si4", "space_group": "Immm", "property": "orbital make-up of the electronic states", "method": {"name": "r²SCAN, with Löwdin's projections of the states", "program": "our DFT code", "known_error": "In our tests on 61 crystals, our DFT code and VASP agreed within 0.05 eV on a centre and 1 point on a share nine times in ten, but another choice of orbitals often changes a share by 10 to 60% of itself, and typically moves a centre by 0.1 eV, or by 0.3 for an early metal's d and 0.7 for a metal's p."}, "notes": ["Our DFT code projects the states on free atoms' orbitals, made orthogonal by Löwdin's method, and our own script averages over energy, so counts and shares are approximate.", "A shell's centre is the mean energy of the middle 80% of its filled states, over all its element's atoms, and its marks are the means around their 10% and 90% points. Its count includes its share of the bonds, so a formally empty shell has one too.", "Energies are from the Fermi level, and states are counted down to −12 eV, or −17 for Sc 3d and Si 3p. A shell may have gaps between its marks, so its centre is a mean and needn't be a level. Weight in a distant band can pull a mark far out, and the centre too.", "Densities of states are of both spins, and are converged to about 5%, except beside narrow peaks and in dips. Those at the Fermi level are averaged over about 0.1 eV, so beside a steep edge they take in its tail.", "The rest of the states lies in shells that aren't named, such as most elements' outer s, or in no orbital, as between the atoms. Most metals' empty p shells aren't projected on, so their neighbours' counts and shares take in part of that weight.", "The d shell of Sc is wide enough to take in part of the neighbours' states, so its weight in the filled states and at the Fermi level can be too high."], "structure": {"cell": {"a": 3.96, "b": 6.855, "c": 13.101}, "sites": [["Sc", "2a", 0, 0, 0], ["Sc", "4j", 0.5, 0, 0.3783], ["Pd", "8l", 0, 0.2986, 0.3264], ["Si", "4h", 0, 0.1804, 0.5], ["Si", "4i", 0, 0, 0.2208]], "relaxed_in": "r²SCAN", "starting_structure": "a calculated one from the Alexandria database"}, "values": {"filled_shells": {"Sc 3d": {"electrons_per_atom": 1.9, "centre_eV": -2.24, "lower_mark_eV": -6.6, "upper_mark_eV": -0.3}, "Pd 4d": {"electrons_per_atom": 9.2, "centre_eV": -4.14, "lower_mark_eV": -5.8, "upper_mark_eV": -2.3}, "Si 3p": {"electrons_per_atom": 3.1, "centre_eV": -3.45, "lower_mark_eV": -6.2, "upper_mark_eV": -0.7}}, "states_at_the_fermi_level_per_eV_per_atom": 0.49, "mean_states_per_eV_per_atom_in_ranges_from_the_fermi_level": {"−1.5 to 0 eV": 0.47, "−0.3 to 0 eV": 0.38, "0 to 0.3 eV": 0.59, "0 to 1.5 eV": 0.47}, "shares_at_the_fermi_level_percent": {"Sc 3d": 45, "Si 3p": 28, "Pd 4d": 20, "the rest": 7}, "states_at_the_fermi_level_per_eV_per_atom_of_its_element": {"Sc 3d": 0.81, "Pd 4d": 0.27, "Si 3p": 0.39}}, "ground_state": {"method": "r²SCAN", "program": "our DFT code", "energy_above_hull_meV_per_atom": 6, "magnetic_order": "none"}, "notes_on_the_results": {"notes": ["Within 1.5 eV of the Fermi level the density of states, per eV and atom and averaged over about 0.1 eV, is highest (0.86) at +1.40 eV. Within 1.5 eV of the Fermi level it is lowest (0.25) at +0.95 eV."]}, "run_times": {"this_property": ["Our DFT code, r²SCAN single point with density of states (11 atoms, 9×9×9 k-mesh, 17×17×17 k-mesh for the density of states): 46 s on 16 vCPUs (AMD EPYC)."]}}